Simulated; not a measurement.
{"formula": "AuIn2", "space_group": "Fm-3m", "property": "relaxed structure and ground state", "method": {"name": "PBE", "program": "dft", "in_general": "The crystal is relaxed with density functional theory in a plane-wave PAW code, using PBE, a GGA functional, with spin. DFT starts from a learned potential's guess (PET-MAD or PET-OMat) where that lies near the starting structure, and from the starting structure too where the guess goes far. A few collinear magnetic orders are tried wherever a moment survives, and the relaxation keeps the starting symmetry unless such an order lowers it. All this is at 0 K, for perfectly ordered crystals, without zero-point energy, spin–orbit coupling, a Hubbard U or long-range dispersion forces."}, "values": {"volume_Å3_per_atom": 24.94, "density_g_per_cm3": 9.47, "formation_energy_eV_per_atom": -0.244, "band_gap_eV": 0.0, "magnetic_order": "none"}, "structure": {"cell": {"a": 6.689}, "sites": [["Au", "4a", 0, 0, 0], ["In", "8c", 0.25, 0.25, 0.25]], "relaxed_in": "PBE", "starting_structure": "a measured one from the Crystallography Open Database", "before_relaxation": {"space_group": "Fm-3m", "cell": {"a": 6.502}, "sites": [["Au", "4a", 0, 0, 0], ["In", "8c", 0.25, 0.25, 0.25]]}}, "measured": ["Measured at an unlisted temperature: a = 6.502 Å (Wyckoff, Crystal Structures, volume 1, 1963; COD 9009001). The relaxed volume is 8.9% larger."], "notes_on_the_results": {"notes": ["Relaxed AuIn₂: space group Fm-3m, 3 atoms in the primitive cell, 24.94 Å³ per atom, 9.47 g/cm³", "Neighbours: Au has 8 In at 2.90 Å [cube]. In has 4 Au at 2.90 Å and 6 In at 3.34 Å.", "Formation energy: −0.244 eV per atom, from fcc Au (space group Fm-3m) and tetragonal In (space group I4/mmm).", "Magnetism: no moments. No lower state came from starting with parallel spins.", "Band gap (PBE): none, so it is a metal. The density of states at the Fermi level, averaged over about 0.1 eV, is 0.34 per eV per atom."]}, "run_times": {"this_calculation": ["PBE single point, 4 runs (3 atoms): from 1 s (5×5×5 k-mesh, spin-polarised) to 3 s (432 k-points, spin-polarised, light settings) on 4 vCPUs, summing to 7 s.", "PBE relaxation, 2 runs (3 atoms): 3 s (8×8×8 k-mesh, 5 steps) and 10 s (14×14×14 k-mesh, 4 steps) on 4 vCPUs (AMD EPYC).", "PBE single point with band energies (3 atoms, 9×9×9 k-mesh, bands at 108 k-points): 3 s on 4 vCPUs (AMD EPYC).", "Together these used 92 vCPU-seconds."]}}